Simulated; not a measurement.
{"subject": "A step of wet etching: the Ge–Si bond of GeH₂(SiH₃)–SiH₃, attacked in water by HF₂⁻, with 6 further water molecules", "context": "The cluster is a free molecule that stands for one site of SiGe, with no lattice to hold it. The etchant is met in buffered and dilute HF. Clusters and etchants are crossed systematically, so this needn't be a workable etch, and one step's rate isn't a film's etch rate.", "cluster_smiles": "[SiH3][GeH2:1][SiH3:2]", "etchant_smiles": "[F-:3].F", "numbered_atoms": "1 is the centre, 2 leaves it, and 3 or an atom like it attacks. Protons on N, O, S and halogens are free to move, so the names are of the starting forms.", "total_charge": -1, "method": {"search": "A learned potential (OrbMol-v2), with a correction for the solvent that we fitted to DFT, searched at random for the complexes, intermediates and saddles, with protons passing directly or by way of the other molecules. It kept only paths on which the named etchant breaks the named bond, though a water may bind the centre too, and which leave the cluster's other bonds whole. So an attack by another of the molecules, on another bond or on a capping group may be faster. Most of that search ran on a quicker network that we taught to copy the potential, which then refined the lowest. All structures are closed shells, so no path by way of radicals, or of the solid's own electrons and holes, was searched.", "structures_and_vibrations": "B3LYP-D4 in PySCF, in a C-PCM continuum of water with SMD's radii (but at least 2 Å for metals), then converged the lowest candidates, followed each saddle downhill to both its ends by relaxations in short steps, and gave the vibrations, by differences of its forces. Its basis is def2-SVP on H to F, and def2-TZVP on heavier atoms without the main groups' f functions, with diffuse functions on N, chalcogens and halogens. Every structure, vibration and energy here is from DFT or beyond. ", "energies": "Final energies are single points by PySCF, in the def2-TZVPD basis with density fitting, in SMD's continuum of water at 25 °C, with SMD18's radii for Br and I and at least 2 Å for each metal. Elements past Kr have def2's scalar-relativistic core potentials, and there is no other relativity, no spin–orbit coupling and no counterpoise correction. The second continuum is C-PCM, with 1.2 times the van der Waals radii (1.32 Å for H, and at least 2.4 Å for metals) and no surface tensions. The values in a vacuum are on the same structures. There most ions with two or more negative charges don't bind their last electrons, which only the basis holds in. CCSD(T) is a composite estimate of its basis limit in a vacuum, with ωB97M-V's solvation energy added: Hartree–Fock in quadruple zeta, MP2's correlation extrapolated from triple and quadruple zeta (both by PySCF), and Psi4's DLPNO-CCSD(T) less its local MP2 in triple zeta, with its normal cut-offs, but for a tight one on pairs and looser ones on triples. The bases are jun-cc-pV(n+d)Z for H, B to F and Al to Cl, cc-pwCVnZ for the d block, and aug-cc-pwCVnZ less its highest diffuse shell for the heavier p block, with core potentials from Cu on. The d block's outer cores and the heavier p block's d shells are correlated, and other cores are frozen. On 14 small reactions of ours, the local approximation was 0.014 eV (0.6% of their mean size) from canonical CCSD(T) on average, and at most 0.04 eV (3%), and bound every complex a little too weakly.", "charges_and_bond_orders": "Charges, Wiberg's bond orders (both in intrinsic atomic orbitals) and frontier levels are ωB97M-V's in SMD. Atoms are numbered by their lines in that point's own structure, and angles are in degrees.", "free_energies": "A free energy adds to each method's energy the zero-point and thermal terms of a rigid rotor and harmonic oscillator, with Grimme's free-rotor entropy for soft modes, at 1 mol/L. Each state is the lowest arrangement that was found for it, with no symmetry number or entropy of conformers, so values are for one bond. Changes of conformer and of hydrogen bonds, the moves of protons away from an intermediate's centre or within the reactants' and products' complexes, and a metal's uptake of water are all taken to be fast.", "barriers_and_rates": "The barrier is the largest rise in free energy along the path, from the separate reactants, their complex, or any intermediate that is reached before that rise's top. B3LYP-D4, with estimated thermal terms, judges which minima off the path are so reached. But where such a minimum seemed deep enough to raise the barrier, and its way in lay within about 30 kJ/mol of that top, ωB97M-V at 25 °C settles it for all methods. Every method's barrier is along the path that is lowest by ωB97M-V, which needn't be its own lowest. Rates are Eyring's, with no tunnelling or recrossing. The continuum is that of pure water at 25 °C at every temperature, which is a rough stand-in for a hot or concentrated bath, and its own entropy is counted in the energy. Bringing molecules together costs a gas's entropy here, so a barrier from the separate reactants probably grows too fast with temperature, by roughly 15 kJ/mol in 100 K, and these rates give no reliable activation energy."}, "known_errors": "These calculations missed their check against measurements, in every method. On 31 measured rates of molecules in water, ωB97M-V's barriers are 13 kJ/mol (17%) off on average, which is over a hundredfold in rate. It orders 49 of 53 clearly different pairs of molecules' rates rightly, but its differences are about as far off as the measured ones are large. Against 19 etch rates of Si, Ge and their compounds, each taken as one site's barrier, it's 27 kJ/mol (30%) off, and orders only 16 of 21 clear pairs rightly, so it doesn't predict selectivities. Its 22 activation energies are 30 kJ/mol (51%) too low on average. No molecule tested an oxidation, fluoride's attack on Si, or any bond of Si or Ge but Si–O, and nothing tested HfO₂, ZrO₂, a low-k film or any III–V compound but AlN. For bonds of Ge, ωB97M-V rightly makes SiGe slower than Si in TMAH, but with a barrier 40 kJ/mol (46%) too high. That of Ge in H₂O₂ is 57 (83%) too high, which wrongly makes it slower than Si there, though it really etches far faster. In our own tests, three new searches in place of the one, with an earlier and less thorough way of following them up, moved 102 barriers by 4 kJ/mol (6%) on average, 13 of them by over 10, and by at most 26. Converging and vibrating the structures again in a triple-zeta basis on every atom moved 21 smaller cases' barriers by 1.2 kJ/mol (1.4%) on average, and by at most 4. The forces leave out the grid's response. Adding it, on a finer grid, moved 34 structures' free energies by 0.3 kJ/mol on average (0.4% of a typical barrier), and by at most 3.", "separate_reactants": {"about": "The zero of every level is the cluster alone at 1 mol/L, and the etchant together with its waters at 1 mol/L, each in the continuum.", "cluster": {"centre": "Ge2", "centre's_charge": 0.05, "centre's_neighbours": [{"atoms": "Ge2–Si3", "group": "SiH₃, which leaves", "length_ang": 2.391, "bond_order": 1.0, "charge": 0.44}, {"atoms": "Ge2–Si1", "group": "SiH₃", "length_ang": 2.391, "bond_order": 1.0, "charge": 0.44, "angle_from_the_leaving_atom": 111}, {"atoms": "Ge2–H7", "group": "H", "length_ang": 1.545, "bond_order": 0.97, "charge": -0.07, "angle_from_the_leaving_atom": 109}, {"atoms": "Ge2–H8", "group": "H", "length_ang": 1.545, "bond_order": 0.97, "charge": -0.07, "angle_from_the_leaving_atom": 109}], "highest_filled_eV": -9.633, "lowest_empty_eV": 1.108}, "etchant_with_its_waters": {"molecules": "HF₂⁻ + 6 H₂O", "highest_filled_eV": -11.17}}, "mechanism": "direct: no adduct of the new group was found to lie on the path", "lowest_path_found": [{"point": "the reactants' complex", "molecules": "GeSi₂H₈ + HF₂⁻ + 6 H₂O", "free_energy_at_25_C_kJ_per_mol": {"ωB97M-V": 26.8, "PBE0-D3(BJ)": 27.7, "r²SCAN-D4": 27.2, "LC-ωPBE-D3(BJ)": 27.0, "ωB97M-V in C-PCM": 33.0}, "energy_without_thermal_terms_by_ωB97M-V_kJ_per_mol": -17.9, "centre": "Ge2", "centre's_charge": 0.05, "centre's_neighbours": [{"atoms": "Ge2–Si3", "group": "SiH₃, which leaves", "length_ang": 2.39, "bond_order": 1.0, "charge": 0.43}, {"atoms": "Ge2–Si1", "group": "SiH₃", "length_ang": 2.39, "bond_order": 1.0, "charge": 0.44, "angle_from_the_leaving_atom": 112}, {"atoms": "Ge2–H15", "group": "H", "length_ang": 1.54, "bond_order": 0.97, "charge": -0.07, "angle_from_the_leaving_atom": 110}, {"atoms": "Ge2–H16", "group": "H", "length_ang": 1.546, "bond_order": 0.97, "charge": -0.07, "angle_from_the_leaving_atom": 109}]}, {"point": "saddle 1", "what": "Between the two ends of its descents, Si1–F5 forms, Ge2–F4 forms, Ge2–Si3 breaks and H20 moves from F5 to Si3.", "unstable_mode_per_cm": "506i", "that_mode_mostly_changes": ["F5–H20", "Si3–H20"], "free_energy_at_25_C_kJ_per_mol": {"ωB97M-V": 161.5, "PBE0-D3(BJ)": 166.0, "r²SCAN-D4": 161.7, "LC-ωPBE-D3(BJ)": 171.1, "ωB97M-V in C-PCM": 168.4}, "energy_without_thermal_terms_by_ωB97M-V_kJ_per_mol": 124.8, "centre": "Ge2", "centre's_charge": 0.61, "centre's_neighbours": [{"atoms": "Ge2–Si3", "group": "SiH₃, which leaves", "length_ang": 3.261, "bond_order": 0.16, "charge": 0.01}, {"atoms": "Ge2–Si1", "group": "SiH₃", "length_ang": 2.392, "bond_order": 0.98, "charge": 0.44, "angle_from_the_leaving_atom": 86}, {"atoms": "Ge2–F4", "group": "F", "length_ang": 1.888, "bond_order": 0.48, "charge": -0.59, "hydrogen_bonds_accepted": 2, "angle_from_the_leaving_atom": 168}, {"atoms": "Ge2–H15", "group": "H", "length_ang": 1.537, "bond_order": 0.94, "charge": -0.07, "angle_from_the_leaving_atom": 69}, {"atoms": "Ge2–H16", "group": "H", "length_ang": 1.526, "bond_order": 0.94, "charge": -0.08, "angle_from_the_leaving_atom": 88}], "other_changing_bonds": [{"atoms": "Si3–H20", "length_ang": 1.887, "bond_order": 0.48}, {"atoms": "F5–H20", "length_ang": 1.135, "bond_order": 0.4}]}, {"point": "the products' complex", "molecules": "GeSiH₅F₂⁻ + SiH₄ + 6 H₂O", "free_energy_at_25_C_kJ_per_mol": {"ωB97M-V": 18.0, "PBE0-D3(BJ)": 45.6, "r²SCAN-D4": 34.6, "LC-ωPBE-D3(BJ)": 28.8, "ωB97M-V in C-PCM": 27.6}, "energy_without_thermal_terms_by_ωB97M-V_kJ_per_mol": -25.2, "centre": "Ge2", "centre's_charge": 0.69, "centre's_neighbours": [{"atoms": "Ge2–Si3", "group": "SiH₄, which leaves", "length_ang": 4.293, "bond_order": 0, "charge": 0.57}, {"atoms": "Ge2–Si1", "group": "SiH₃", "length_ang": 2.383, "bond_order": 0.97, "charge": 0.42}, {"atoms": "Ge2–F4", "group": "F", "length_ang": 2.075, "bond_order": 0.31, "charge": -0.65, "hydrogen_bonds_accepted": 2}, {"atoms": "Ge2–F5", "group": "F", "length_ang": 1.977, "bond_order": 0.38, "charge": -0.66, "hydrogen_bonds_accepted": 1}, {"atoms": "Ge2–H15", "group": "H", "length_ang": 1.536, "bond_order": 0.94, "charge": -0.1}, {"atoms": "Ge2–H16", "group": "H", "length_ang": 1.529, "bond_order": 0.93, "charge": -0.11}]}], "barrier": {"at_25_C_kJ_per_mol": {"ωB97M-V": 161.5, "PBE0-D3(BJ)": 166.0, "r²SCAN-D4": 161.7, "LC-ωPBE-D3(BJ)": 171.1, "ωB97M-V in C-PCM": 168.4}, "range_over_the_methods_kJ_per_mol": 9.6, "that_range_as_percent_of_ωB97M-V's_barrier": 6, "by_ωB97M-V_it_runs": "from the separate reactants to saddle 1", "its_parts_by_ωB97M-V_kJ_per_mol": {"energy_in_a_vacuum": 116.8, "the_continuum": 8.0, "zero_point_energy": -9.1, "thermal_enthalpy": 5.8, "minus_T_times_entropy": 40.1}, "the_same_rise_by_the_structures'_B3LYP-D4_kJ_per_mol": 170.0}, "rates": [{"celsius": 25, "barrier_by_ωB97M-V_kJ_per_mol": 161.5, "log10_of_the_rate_per_second_with_1_mol_per_L_of_etchant": {"ωB97M-V": -15.5, "PBE0-D3(BJ)": -16.3, "r²SCAN-D4": -15.5, "LC-ωPBE-D3(BJ)": -17.2, "ωB97M-V in C-PCM": -16.7}, "log10_of_the_dilute_rate_constant_from_the_separate_reactants_by_ωB97M-V_L_per_mol_s": -15.5}, {"celsius": 80, "barrier_by_ωB97M-V_kJ_per_mol": 169.8, "log10_of_the_rate_per_second_with_1_mol_per_L_of_etchant": {"ωB97M-V": -12.2, "PBE0-D3(BJ)": -12.9, "r²SCAN-D4": -12.3, "LC-ωPBE-D3(BJ)": -13.7, "ωB97M-V in C-PCM": -13.3}}], "net_reaction": {"about": "That bond's reaction with the neutral reagent, between separate molecules in the continuum with no explicit water, each at 1 mol/L but for water, which is pure. Against eight measured equilibria, ωB97M-V's net reactions are 28 kJ/mol (109%) too favourable for the four in which HF replaces a borate's OH, and 6 (47%) off on average for the rest. Against the NBS tables (Wagman et al., J. Phys. Chem. Ref. Data 11, Suppl. 2, 1982), ωB97M-V in SMD hydrates a lone HF 14 kJ/mol (43%) too weakly, and a water 4 kJ/mol (16%) too strongly, which by itself makes the side with HF too high.", "smiles": "F + [SiH3][GeH2][SiH3] >> [F][GeH2][SiH3] + [SiH4]", "free_energy_at_25_C_kJ_per_mol": {"ωB97M-V": -35.2, "PBE0-D3(BJ)": -17.0, "r²SCAN-D4": -30.0, "LC-ωPBE-D3(BJ)": -25.3, "CCSD(T)": -23.0, "ωB97M-V in C-PCM": -32.1}, "energy_without_thermal_terms_by_ωB97M-V_kJ_per_mol": -26.7}, "other_saddles_or_held_points": {"about": "These are the structures' own B3LYP-D4 energies, with no thermal terms, above the reactants' complex. None is on the paths above.", "list": [{"between": ["the products' complex", "an intermediate with the bond broken and a new group on the centre"], "is_a_saddle": true, "energy_kJ_per_mol": 176.6, "changing_bonds_ang": ["Ge–F 2.37", "Si–H 2.27", "F–H 1.17", "O–H 1.02", "O–H 1.18"]}]}, "starts_in_the_search": 8748, "series": ["Ge–SiH₃, with H or SiH₃ on the centre, in which what changes is the number of SiH₃ groups on the centre", "Ge(SiH₃)–SiH₃, with H or OH on the centre, in which what changes is the number of OH groups on the centre", "Ge(SiH₃)–SiH₃, with H or F on the centre, in which what changes is the number of F groups on the centre", "MH₂ with two M′H₃ groups, one of which leaves, in which what changes is the elements M and M′", "GeH₂(SiH₃)–SiH₃ with each etchant"], "structures_ang": {"the separate cluster": ["Si -1.481 -1.152 -0.720", "Ge -0.502 0.791 0.270", "Si 1.864 0.550 0.514", "H -1.223 -2.344 0.131", "H -2.951 -0.991 -0.875", "H -0.888 -1.396 -2.061", "H -0.806 2.025 -0.609", "H -1.141 1.042 1.655", "H 2.465 1.764 1.126", "H 2.170 -0.618 1.382", "H 2.494 0.328 -0.813"], "the reactants' complex": ["Si 0.164 3.655 1.700", "Ge -0.497 3.270 -0.565", "Si -2.785 2.597 -0.725", "F 1.951 0.050 0.552", "F 1.813 -0.330 -1.703", "O -0.649 -0.261 1.157", "O 2.260 -2.583 1.342", "O 2.214 -3.079 -1.426", "O -0.575 -3.438 -1.296", "O -0.509 -3.039 1.481", "O -0.969 -0.670 -1.606", "H -0.146 2.467 2.538", "H 1.621 3.931 1.793", "H -0.574 4.820 2.254", "H 0.419 2.208 -1.203", "H -0.310 4.579 -1.366", "H -3.134 2.215 -2.118", "H -3.064 1.443 0.168", "H -3.664 3.725 -0.315", "H 1.895 -0.123 -0.610", "H 0.306 -0.041 1.043", "H -1.033 -0.464 -0.648", "H -1.022 0.442 1.708", "H 1.314 -2.820 1.483", "H 0.404 -3.431 -1.403", "H 2.326 -3.024 -0.448", "H -0.821 -2.500 -1.473", "H 2.229 -1.619 1.158", "H -0.599 -3.277 0.528", "H -0.674 -2.071 1.489", "H -0.026 -0.494 -1.803", "H 2.136 -2.138 -1.686"], "saddle 1": ["Si 2.449 2.058 -0.111", "Ge 0.545 1.099 -1.197", "Si -0.894 3.981 -0.688", "F 1.312 -0.491 -1.866", "F -0.651 2.263 1.756", "O -2.728 -1.465 -0.742", "O -0.488 -2.635 -1.856", "O -1.763 -2.116 1.806", "O 0.108 -3.700 0.657", "O 1.982 -1.651 0.653", "O 0.208 -0.265 2.375", "H 2.277 2.046 1.359", "H 3.639 1.245 -0.473", "H 2.645 3.447 -0.590", "H 0.092 1.726 -2.524", "H -0.591 0.459 -0.403", "H 0.163 4.508 -1.619", "H -2.051 3.718 -1.616", "H -1.335 5.233 0.028", "H -0.636 2.782 0.747", "H -2.650 -0.507 -0.869", "H -1.943 -1.843 -1.212", "H 0.140 -4.613 0.979", "H 0.165 -1.912 -1.936", "H -2.169 -1.827 0.957", "H -1.124 -1.398 2.040", "H -0.227 -3.115 -1.038", "H -0.617 -3.242 1.162", "H 1.898 -1.356 -0.272", "H 1.422 -2.459 0.694", "H -0.042 0.634 2.070", "H 0.866 -0.606 1.729"], "the products' complex": ["Si 2.154 2.869 -0.126", "Ge 0.101 1.692 -0.406", "Si 1.918 -0.773 2.604", "F 0.893 0.980 -2.187", "F -0.701 2.319 1.289", "O -3.129 0.013 -1.636", "O -0.910 -0.848 -2.997", "O -2.373 -1.554 0.553", "O -0.320 -2.619 -0.886", "O 2.163 -1.319 -1.423", "O -1.935 0.341 2.550", "H 3.300 1.959 -0.378", "H 2.219 3.984 -1.110", "H 2.287 3.440 1.239", "H -1.050 2.303 -1.217", "H -0.051 0.237 0.040", "H 2.476 0.286 1.731", "H 0.965 -0.166 3.566", "H 3.023 -1.421 3.355", "H 1.216 -1.786 1.782", "H -2.945 0.931 -1.386", "H -2.347 -0.251 -2.187", "H -0.462 -3.575 -0.942", "H -0.244 -0.150 -2.792", "H -2.712 -0.985 -0.178", "H -2.168 -0.923 1.281", "H -0.693 -1.565 -2.360", "H -1.026 -2.274 -0.277", "H 1.797 -0.459 -1.722", "H 1.365 -1.827 -1.172", "H -1.355 0.050 3.269", "H -1.454 1.092 2.122"]}, "run_times": ["search by a learned potential (OrbMol-v2) plus a model of solvation (32 atoms): 748 s on 32 vCPUs (AMD EPYC).", "convergence of saddles, with the descents to their ends, by B3LYP-D4 in C-PCM water, in PySCF, 3 runs (32 atoms): 735 to 3,931 s each on 16 vCPUs (AMD EPYC).", "relaxation of the lowest candidates by B3LYP-D4 in C-PCM water, in PySCF, 2 runs (32 atoms): 533 to 570 s each on 16 vCPUs (AMD EPYC).", "vibrations by B3LYP-D4 in C-PCM water, in PySCF, 4 runs (32 atoms): 799 to 1,281 s each on 32 vCPUs (AMD EPYC, Intel Xeon).", "def2-TZVPD single points in PySCF, in four functionals in SMD water, and in ωB97M-V also in C-PCM and a vacuum, 5 runs (32 atoms): 644 to 918 s each on 8 vCPUs (AMD EPYC, Intel Xeon).", "search by a learned potential (OrbMol-v2) plus a model of solvation, 2 runs (11 to 21 atoms): 19 to 1,103 s each on 16 vCPUs (AMD EPYC).", "relaxation of the lowest candidates by B3LYP-D4 in C-PCM water, in PySCF, 5 runs (2 to 21 atoms): 12 to 281 s each on 4 vCPUs (AMD EPYC).", "vibrations by B3LYP-D4 in C-PCM water, in PySCF, 4 runs (2 to 11 atoms): 7 to 152 s each on 4 vCPUs (AMD EPYC, Intel Xeon).", "vibrations by B3LYP-D4 in C-PCM water, in PySCF (21 atoms): 340 s on 16 vCPUs (AMD EPYC).", "search by a learned potential (OrbMol-v2) plus a model of solvation, 3 runs (2 to 8 atoms): 11 to 25 s each on 4 vCPUs (AMD EPYC).", "def2-TZVPD single points in PySCF, in four functionals in SMD water, and in ωB97M-V also in C-PCM and a vacuum, 5 runs (2 to 21 atoms): 11 to 374 s each on 4 vCPUs (AMD EPYC, Intel Xeon)."]}